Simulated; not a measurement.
{"formula": "CaSnO3", "space_group": "R-3", "property": "point defect", "of": {"defect": "N on O's site"}, "method": {"name": "r²SCAN supercell at one k-point, searched from several starting structures in PBEsol, relaxed in VASP, given its energies by single points in our DFT code, corrected for its size, and set against HSE06's band edges", "program": "VASP 6.6.1 for the supercells' structures, with our DFT code for their energies, our DFT code for the band edges and the permittivity, our DFT code for the search for higher spins, and pydefect 0.10.1 for the correction", "known_error": "Twenty-four acceptors' levels were 0.26 eV from measured ones on average, and mostly too deep; formation energies were 0.5 eV off for Schottky and Frenkel pairs, nearly all in halides, and a like calculation of neutral oxygen vacancies was 0.8 eV off. All those tests but the oxygen vacancies' had VASP's energies for the supercells, and not our DFT code's. For those energies the cells weren't relaxed again in our DFT code, which would usually change the energies only slightly. A capture's relaxation and emission peak are more sensitive to that."}, "notes": ["The remaining notes are on the crystal's structure and ground state.", "A real form can lie above another if it is made at high pressure or temperature. DFT can also misrank two forms, as r²SCAN puts rutile above anatase, and hcp Co above bcc.", "The gap in r²SCAN is typically 20 to 30% too narrow, by our tests."], "caution": "Some of these results are doubtful; see the notes after them.", "structure": {"cell": {"a": 5.502, "c": 15.3}, "sites": [["Ca", "6c", 0, 0, 0.1376], ["Sn", "6c", 0, 0, 0.3456], ["O", "18f", 0.0195, 0.3885, 0.924]], "relaxed_in": "r²SCAN", "starting_structure": "a measured one from the Crystallography Open Database"}, "values": {"host_band_gap_eV": 4.79, "stable_charges": null, "transition_levels": [{"charges": "+3/+2", "above_valence_band_eV": null, "below_conduction_band_eV": null}, {"charges": "+2/+1", "above_valence_band_eV": null, "below_conduction_band_eV": null}, {"charges": "+1/0", "above_valence_band_eV": null, "below_conduction_band_eV": null}, {"charges": "0/-1", "above_valence_band_eV": 2.75, "below_conduction_band_eV": 2.05}], "formation_energy_with_fermi_level_at_valence_band_top_eV": {"+3": null, "+2": -0.01, "+1": null, "0": 3.32, "-1": 6.07}, "formation_energy_with_fermi_level_in_mid_gap_eV": 3.32, "growth_for_these_energies": {"favours_the_defect": "most", "chemical_potentials_from_elements_at_0_K_eV": {"N": -1.03, "O": -2.87}, "in_equilibrium_with": ["N₂ gas at 1000 K and 1 bar", "elemental Sn", "solid Ca₂SnO₄ from the Materials Project"]}, "unpaired_electrons": {"+3": null, "+2": 1, "+1": 0, "0": 1, "-1": 0}, "capture_of_a_carrier": {"charge_before": -1, "captures": "hole", "zero_phonon_line_eV": 2.75, "relaxation_energy_eV": 0.93, "mean_phonon_energy_meV": 54, "huang_rhys_factor": 17.3, "classical_barrier_to_nonradiative_capture_eV": 0.89, "emission_peak_if_radiative_eV": 1.81, "emission_width_at_300_K_eV": 0.6}}, "ground_state": {"method": "r²SCAN", "program": "our DFT code", "energy_above_hull_meV_per_atom": 13, "magnetic_order": "none"}, "notes_on_the_results": {"notes": ["Charges from +3 to −1 were calculated, in a supercell of 60 atoms whose images lie 9.8 Å apart. There, at one mean-value k-point, away from Γ, VASP relaxed 18 defect structures with PBEsol, and then, with r²SCAN, the best at each charge that the defect held. A relaxation stops, often at its first step in the second functional, once it is predicted to gain under 4 meV more in the first or 8 meV in the second, and that gain is counted. One that runs out of steps may have up to 50 meV left. The size correction (after Kumagai and Oba) uses a static permittivity of 10.1.", "Aligned by the mean electrostatic potential, HSE06's valence-band top lies 0.77 eV below r²SCAN's, and its conduction-band bottom 0.23 eV above r²SCAN's, whose gap is 3.80 eV with the supercell's settings. These values leave out spin–orbit coupling, which hardly changes the ground state's gap. Unless it is said below, a deep level stays put while those edges move, so its depth changes by that edge's shift.", "The formation energies and levels are from single points in our DFT code with r²SCAN, at the same k-point, on the structures that VASP relaxed: the perfect cell's and the defect's at charges of +3, +2, +1, 0 and −1. The elements' energies are our DFT code's too, as the chemical potentials are. The structures, the spins, the orbitals that decide which states count and the relaxation that follows a capture are VASP's. So are r²SCAN's own gap and band edges above, and the energy by which the perfect crystal traps a carrier, which therefore compares only roughly with the energies here.", "At a charge of −1, it has 2 Sn at 2.03 to 2.07 Å and 2 Ca at 2.29 to 2.40 Å, where O had 2 Sn at 2.06 to 2.12 Å and 2 Ca at 2.29 to 2.46 Å. At a charge of 0, with one unpaired electron and 81% of the atoms' spin on one N, it has 2 Sn at 2.09 to 2.16 Å and 2 Ca at 2.37 to 2.50 Å, where O had 2 Sn at 2.06 to 2.12 Å and 2 Ca at 2.29 to 2.46 Å. At a charge of +2, with one unpaired electron and 67% of the atoms' spin on one N, it has 1 O at 1.37 Å, 1 Sn at 2.20 Å and 1 Ca at 2.45 Å, where O had 2 Sn at 2.06 to 2.12 Å and 2 Ca at 2.29 to 2.46 Å (of which 1 Ca is now 2.53 Å away and 1 Sn is now 2.95 Å away), and lies 0.9 Å off the site, and one O atom has moved 1.2 Å towards the defect's site. At a charge of +3, with two unpaired electrons and 86% of the atoms' spin on one N and one O, it has 1 O at 1.28 Å and 1 Ca at 2.57 Å, where O had 2 Sn at 2.06 to 2.12 Å and 2 Ca at 2.29 to 2.46 Å (of which 1 Ca is now 2.59 Å away and 2 Sn are now 2.42 to 3.18 Å away), and lies 1.1 Å off the site, and one O atom has moved 1.1 Å towards the defect's site.", "Where a closed shell's last filled and first empty orbitals lay close in energy and were at least partly localised, our DFT code relaxed it in r²SCAN both without spin and as a triplet. For the charge of +3, where they lay 0.29 eV apart, the triplet was then relaxed in VASP too, and there it lies 0.91 eV lower than the closed shell, and so takes its place. No state with opposed spins and no net moment was sought.", "At a charge of −1 the defect can capture a hole from the valence-band top, which frees 2.75 eV. The atoms then move, by 1.8 amu^½ Å in mass-weighted distance, and give 0.93 eV to phonons, so the emission peaks at 1.81 eV. Of that relaxation, 0.38 eV is the correction for the cell's size, mostly for the ions' polarisation beyond it. The motion and its forces are only those within the cell. By the forces that set off that motion, the phonons' mean energy is 54 meV, and so the Huang–Rhys factor is 17. That makes the band 0.53 eV wide at half its height in the cold, and 0.60 eV at 300 K. The two states' parabolas cross 0.89 eV up, which is the classical barrier to capture without light. Any error in HSE06's gap passes into these energies. Stiff modes rule the phonons' mean energy, so the Huang–Rhys factor is a lower bound. The hole is taken from its band's edge, though by this method it first traps itself in this crystal, by 0.66 eV, which would lower the zero-phonon line by as much. In our tests in GaN, this method's emission peaks were 0.15 to 0.9 eV too low.", "Where this defect's charge is +3, +2 or +1, an atom has left its site, or a carrier lies some way off, so the defect has no clear centre. The size correction's point charge is then put at whichever of several places, among the defect's parts, makes the correction largest. One point charge describes so extended a defect only roughly, so those energies and their levels are less sure.", "The closed shell at a charge of +1 came out unstable beside a stable open one, from whose structure it wasn't started. So a lower form or spin of it may have been missed, and its energy and levels aren't settled.", "These numbers aren't settled, and are only for information. With the Fermi level at the valence-band top, the formation energy came out at 2.25 eV at a charge of +1. Counted from the valence-band top, the runs put the level (+2/0) at 1.66 eV.", "N₂ and O₂ are taken as no richer than at 1000 K and 1 bar, and all else is at 0 K. With the Fermi level near enough to the valence-band top its energy may be below zero, and if so it would form until it had pushed the Fermi level back.", "The size correction reaches 1.8 eV, so the energy at a charge of +3 is less sure. Its structure at a charge of +1 isn't described here, and may differ by bonds that are broken or made. No charge more positive than +3 was calculated, though it may reach one, so a level may be missing, and the formation energy too high. Each charge's spin was chosen in PBEsol, unless a triplet was run as above, and at a k-point that splits degenerate levels, so a higher one may be the true one. Only the nearest neighbours are listed, so longer bonds may be left out. HSE06 often makes so wide a gap too narrow, by a few tenths of an eV or, in the widest, by over 2 eV, so levels may lie further from one edge or both than is given, and one just inside the true gap may be missed. The edges' error also passes into the formation energies of charged states, and of those with a shallow or localised carrier.", "At one or more charges, the potentials at the distant atoms, on which the correction for the supercell's size is aligned, disagree among themselves. So that correction is unusually uncertain there, and the values that it's likeliest to spoil aren't given.", "With two or more holes, this defect may have a lower structure than the search found, since the atoms around it can then bond or move in more ways than were tried. So the values that this is likeliest to change aren't given, and the others are for the structures that were found.", "The remaining notes are on the crystal's structure and ground state.", "The crystal lies 13 meV per atom above another structure of this formula, a measured one (COD 9015404) in space group Pnma."]}, "run_times": {"this_property": ["Our DFT code, HSE06 single point with band energies (10 atoms, 50 k-points, bands at 2 k-points): 24 s on 16 vCPUs (AMD EPYC).", "Our DFT code, r²SCAN single point with band energies (10 atoms, 196 k-points, bands at 4 k-points): 8 s on 4 vCPUs (AMD EPYC).", "Our DFT code, r²SCAN DFPT Γ-point phonons, permittivity and Born charges with their ground state (10 atoms, 4×4×4 k-mesh, further k-points of its own for the field's response): 13 s on 16 vCPUs (AMD EPYC).", "pydefect, finite-size charge corrections, 22 runs: 1 to 4 s each on 4 vCPUs, summing to 41 s.", "Our DFT code, r²SCAN relaxation of a supercell's atoms, to compare its spins, 2 runs (60 atoms, 1 k-point): 65 s (3 steps) and 98 s (spin-polarised, 4 steps) on 4 vCPUs (Intel Xeon).", "Our DFT code, r²SCAN single point, 6 runs (60 atoms, 1 k-point): from 13 s to 34 s (spin-polarised, charged cell) on 4 vCPUs (Intel Xeon), summing to 2.5 min.", "Its runs, timed or not, include those on the perfect crystal, and any on an element, but not those behind its hull of competing phases."]}}